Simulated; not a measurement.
{"formula": "TiFeCo2Ir2Al2", "space_group": "P-4m2", "property": "magnetocrystalline anisotropy and orbital moments", "method": {"name": "r²SCAN with spin–orbit coupling, in the projected form, by second variation, summed by tetrahedra, without the spins' canting", "program": "dft", "known_error": "On 20 ferromagnetic metals in our tests, given their measured structures and orders, it had the measured easy direction for 16 and the anisotropy constant within a factor of two for 10, but another order can reverse its sign. r²SCAN has no unique form for spins that can tilt. On 60 random magnets with small cells, in the DFT code but with smearing, older PAW data and coarser k-meshes, the spin–orbit part in its multicollinear form, which we trust less, differed from the projected form's by a median of 21%, and had the other sign for 6."}, "notes": ["With so heavy an element, second variation can be a third off a self-consistent result.", "The anisotropy is for 0 K, and includes the dipolar energy. We haven't tested the orbital moments against measurements.", "An element's sites are numbered as they come in the structure.", "The remaining notes are on the crystal's structure and ground state.", "r²SCAN puts the magnetic metals Cr, Fe and Co too low in energy beside many of their compounds, so one that has been made can seem unstable, most of all where that element is among its competing phases.", "r²SCAN can give a metal moments that are too large, or that the real one lacks, and can choose the wrong order."], "structure": {"cell": {"a": 4.206, "c": 5.913}, "sites": [["Ti", "1a", 0, 0, 0], ["Fe", "1c", 0.5, 0.5, 0.5], ["Co", "2g", 0, 0.5, 0.2607], ["Ir", "2g", 0, 0.5, 0.7496], ["Al", "1b", 0.5, 0.5, 0], ["Al", "1d", 0, 0, 0.5]], "relaxed_in": "r²SCAN", "starting_structure": "a calculated one from the Open Quantum Materials Database"}, "values": {"anisotropy_constant_MJ_per_m3": -2.55, "anisotropy_energy_meV_per_magnetic_atom": -0.55, "easy_plane_at_right_angles_to": "c", "direction_is_clear_of_the_k_point_error": true, "field_that_turns_it_out_of_the_plane_T": 9.6, "spin_magnetisation_T": 0.67, "orbital_moments_μB": {"spins along c": {"Ti": -0.011, "Fe": 0.083, "Co": 0.024, "Ir": 0.018, "Al1": 0.002, "Al2": -0.005}, "spins along a": {"Ti": -0.017, "Fe": 0.087, "Co": 0.021, "Ir": 0.018, "Al1": -0.004, "Al2": -0.005}}}, "ground_state": {"method": "r²SCAN", "program": "dft", "energy_above_hull_meV_per_atom": 38, "magnetic_order": "ferromagnetic"}, "notes_on_the_results": {"notes": ["Spin–orbit coupling is added to the collinear state by second variation. In r²SCAN the spin moments within atomic spheres are Ti −0.18, Fe 3.20, Co 1.53, Ir 0.24, Al1 −0.03, Al2 −0.04 μB. The magnetic atoms are taken to be those of Fe and Co.", "The spins lie in the plane at right angles to c. Along c they cost 0.55 meV per magnetic atom more, so K = −2.55 MJ/m³, to within about 0.16 from the k-points and how they are summed.", "In meV per magnetic atom, the energy along a less that along c is made of −0.57 from spin–orbit coupling in second variation with smearing, +0.02 from removing the smearing and −0.01 from the dipolar fields between the atoms (without a sample's shape). Half the change in each element's spin–orbit energy is Ti +0.02, Fe +0.00, Co −0.07, Ir −0.42, Al +0.00. That splits what two elements cause together equally between them, and would add up to the first part if second order were exact.", "Orbital moments are means over a site's atoms, projected on orthogonalised (Löwdin) atomic orbitals, in second variation, and positive where parallel to the atom's spin.", "As a magnet it has no easy axis, and so no magnetic hardness.", "The dipolar part is summed over the spin density of the run without spin–orbit coupling. It leaves out each atom's field on itself, taking an atom to be all the points that lie nearest to it.", "In its projected form, r²SCAN sees the spin density only along the direction that is being tested, so a tilt of the spins away from that direction has no exchange field. Symmetry lets the spins cant when they lie along some of these directions. The projected form leaves out the energy of that canting, which can exceed the whole anisotropy, and reverse its sign.", "The finest k-mesh has 15,309 points. The directions' energies are summed on it by tetrahedra, which have no smearing but converge more slowly with the k-mesh. The density, the spin and orbital moments and the elements' shares have a Gaussian smearing of 0.1 eV. The PAW data and the cutoff, of 627 eV, are the defaults of the DFT code."]}, "run_times": {"this_property": ["r²SCAN single point (8 atoms, 567 k-points, spin-polarised): 38 s on 4 vCPUs (Intel Xeon).", "NumPy and SciPy, dipolar sum over the spin density: 4 s on 4 vCPUs (Intel Xeon).", "r²SCAN single point with force-theorem magnetic anisotropy, continued from the converged state, 2 runs (8 atoms, 567 k-points, spin-polarised): 6.3 min (4,536-point k-mesh for the non-self-consistent bands) and 11 min (15,309-point k-mesh for the non-self-consistent bands) on 4 vCPUs (Intel Xeon).", "Together these used 73 vCPU-minutes."]}}